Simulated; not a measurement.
{"reaction": "BMe3 + HF → BMe2F + CH4", "what": "Exchange of Me in trimethylborane with HF, in the gas", "ligands": {"Me": "methyl"}, "about": "Each species is calculated as one uncharged molecule in vacuum, in its lowest form found, whatever its form in a real solid, liquid or vapour. Molecules are chosen to fill series, and some have never been made.", "series": ["Exchange of Me in MMe3 with HF, in the gas", "Exchange of X in BX3 with HF, in the gas", "Exchange of Me in BMe3 with a co-reactant, in the gas"], "method": {"program": "The DFT code, in Gaussian basis sets, with all electrons and scalar relativity (X2C).", "structures": "Shapes, conformers and spins were searched with the learned potential OrbMol-v2. The lowest few of each spin were then relaxed in PBE0-D3(BJ), which also gave the harmonic vibrations. That used x2c-TZVPPall on C and H, and the energies' basis on other atoms.", "energies": "Single points on those structures, each with a search for lower electronic states, in x2c-TZVPPall (quadruple zeta from K on) with added diffuse functions, and with no counterpoise correction. Open shells are unrestricted, and so is a singlet where that lowers it. Each species has the spin that is lowest in ωB97M-V, which is the main method. ωB97M(2) is a double hybrid.", "CCSD(T)": "On restricted Hartree–Fock orbitals, in x2c-TZVPPall, plus MP2's change on going to x2c-QZVPPall with added diffuse functions. Hf to Hg instead have cc-pwCVTZ-PP and cc-pwCVQZ-PP, with core potentials. The valence is correlated, with any shells just under it, and the rest is frozen. It isn't extrapolated to a complete basis.", "thermal_terms": "An ideal gas at 1 bar, of rigid rotors with PBE0-D3(BJ)'s unscaled harmonic vibrations. The entropy of modes under about 100 cm⁻¹ is damped by Grimme's formula. Only one conformer counts, so entropies and free energies of floppy molecules are rough. All the methods share these terms, and the spin–orbit shift.", "charges_and_bond_orders": "Intrinsic charges and spin populations come from the DFT code's own form of intrinsic atomic orbitals, and bond orders are Wiberg–Mayer indices in similar orbitals.", "spin_orbit_coupling": "Only degenerate radicals' first-order lowering is counted, from their PBE0 orbitals, or for a free atom from the DFT code's built-in PBE atom."}, "check_against_measurements": "On 30 measured exchange enthalpies (nearly all the mean, per ligand, of replacing all of a centre's halides, methyls or hydrides with HF or water), ωB97M-V is off by a mean of 5 kJ/mol (11%), and passes the marks that were set beforehand. Its changes between like molecules are 19% off, and 58 of the 58 clear ones have the right sign. The other methods' mean errors are PBE0-D3(BJ) 15% on 32, r²SCAN-D4 10% on 32, ωB97M(2) 9.7%, CCSD(T) 7.6%. Cases that the two ωB97M functionals were probably fitted to don't count for those.", "check_of_the_search": "Of 139 random reactions that were searched again, with 2.5 times the effort and other random starts, 0 of 263 species and 2 of 32 saddles came out over 4 kJ/mol lower. The largest fall in a barrier was 41 kJ/mol (13%). The reaction enthalpies moved by a mean of 0.1 kJ/mol (0.04%). That leaves out 1 whose repeat hadn't ended.", "products_less_reactants": {"enthalpy_at_298_K_kJ_per_mol": {"ωB97M-V": -150.2, "PBE0-D3(BJ)": -144.0, "r²SCAN-D4": -154.3, "ωB97M(2)": -150.5, "CCSD(T)": -148.9}, "agreement": "The 5 values agree on its sign. They span 10 kJ/mol, or 7% of ωB97M-V's.", "its_parts_kJ_per_mol": {"ωB97M-V electronic energy": -153.8, "spin–orbit shift": 0.0, "PBE0-D3(BJ) zero-point energy": 5.7, "heating to 298 K": -2.1}, "PBE0-D3(BJ)_entropy_at_298_K_J_per_mol_K": -5, "ωB97M-V_Gibbs_energy_at_1_bar_kJ_per_mol": {"298 K": -149, "500 K": -148, "700 K": -147}, "D3(BJ)_dispersion's_part_of_PBE0's_value_kJ_per_mol": 4.1}, "barrier": {"path": "One step, in the reactant's spin, in which one molecule of the co-reactant binds to the centre, and passes a hydrogen to the leaving ligand's donor atom. No other mechanism was searched, and one may be faster. Any complex of the two reactants isn't calculated here. Where a Lewis acid meets a base such as NH3 or H2O, the barrier from their complex can be higher by 100 kJ/mol or more.", "search": "It's the lowest found in 16 tries with the learned potential OrbMol-v2, refined in PBE0-D3(BJ). Only the potential's own saddle, which lies close by, was followed downhill to both sides.", "check_against_measurements": "This kind of step is unchecked, as the check had no such case. A check on 9 measured activation energies (of β-hydride elimination from alkyls of B, Al and Ga, and of the decay of SiH4, Si2H6 and GeH4) missed its marks, as only 5 gave a saddle in PBE0. With ωB97M-V added for such saddles, 9 of the same cases give one, and ωB97M-V is off by a mean of 10 kJ/mol (6.3%), and most on Si2H6, whose saddle lies under its products. Its changes between like molecules are 83% off, and too few are clear for a verdict.", "from_the_separate_reactants_to_the_saddle_without_tunnelling": {"enthalpy_at_298_K_kJ_per_mol": {"ωB97M-V": 71.7, "PBE0-D3(BJ)": 64.2, "r²SCAN-D4": 55.1, "ωB97M(2)": 76.5, "CCSD(T)": 80.5}, "agreement": "The 5 values agree on its sign. They span 25 kJ/mol, or 35% of ωB97M-V's.", "its_parts_kJ_per_mol": {"ωB97M-V electronic energy": 75.4, "spin–orbit shift": 0.0, "PBE0-D3(BJ) zero-point energy": 4.0, "heating to 298 K": -7.7}, "PBE0-D3(BJ)_entropy_at_298_K_J_per_mol_K": -154, "ωB97M-V_Gibbs_energy_at_1_bar_kJ_per_mol": {"298 K": 118, "500 K": 147, "700 K": 176}, "D3(BJ)_dispersion's_part_of_PBE0's_value_kJ_per_mol": -5.2}, "saddle_in_PBE0-D3(BJ)": {"imaginary_wavenumber_cm⁻¹": 1075, "breaking": [{"bond": "F–H", "length_Å": 1.145, "order": 0.35}, {"bond": "B–C", "length_Å": 1.745, "order": 0.68}], "forming": [{"bond": "C–H", "length_Å": 1.392, "order": 0.28}, {"bond": "B–F", "length_Å": 1.697, "order": 0.44}], "moving_hydrogen's_intrinsic_charge_e": 0.44, "centre's_intrinsic_charge_e": 0.4, "atoms_Å": "B 0.000 0.000 0.000; C 0.788 -0.277 -1.334; H 1.054 0.630 -1.880; H 0.203 -0.910 -2.007; H 1.713 -0.818 -1.117; C -0.418 -1.159 0.979; H 0.465 -1.723 1.290; H -0.923 -0.808 1.882; H -1.086 -1.868 0.480; C -1.273 1.173 -0.219; H -1.910 1.459 0.621; H -1.836 0.423 -0.779; H -1.129 2.015 -0.899; F 0.933 1.091 0.904; H -0.090 1.387 0.483"}}, "rates": {"method": "Transition-state theory for this one path, with no tunnelling or recrossing, for a free precursor molecule in 100 Pa of the co-reactant. It's capped where the step or its reverse would outrun the collisions of hard spheres 5 Å across. Where the two bind by over about 90 kJ/mol, most of the precursor can be held as their complex, and reacts more slowly than this. It's the forward rate alone, in the high-pressure limit, so a small molecule at a reactor's pressure can be far slower, and a surface far faster. The rates aren't checked against measurements, and an error of 10 kJ/mol changes one 8-fold at 300 °C. The methods share their entropies, whose error can be tenfold too, and isn't in the spread.", "200 °C": {"log10_of_the_rate_per_s": {"ωB97M-V": -5.8, "PBE0-D3(BJ)": -5.0, "r²SCAN-D4": -4.0, "ωB97M(2)": -6.3, "CCSD(T)": -6.8}, "spread_across_methods_in_powers_of_ten": 2.8, "in_ωB97M-V": {"set_by": "the saddle", "ΔH_kJ_per_mol": 71, "log10_of_the_prefactor_of_exp(−ΔH/RT)_per_s": 2.0}}, "300 °C": {"log10_of_the_rate_per_s": {"ωB97M-V": -4.3, "PBE0-D3(BJ)": -3.6, "r²SCAN-D4": -2.8, "ωB97M(2)": -4.7, "CCSD(T)": -5.1}, "spread_across_methods_in_powers_of_ten": 2.3, "in_ωB97M-V": {"set_by": "the saddle", "ΔH_kJ_per_mol": 70, "log10_of_the_prefactor_of_exp(−ΔH/RT)_per_s": 2.1}}, "400 °C": {"log10_of_the_rate_per_s": {"ωB97M-V": -3.2, "PBE0-D3(BJ)": -2.6, "r²SCAN-D4": -1.9, "ωB97M(2)": -3.6, "CCSD(T)": -3.9}, "spread_across_methods_in_powers_of_ten": 2.0, "in_ωB97M-V": {"set_by": "the saddle", "ΔH_kJ_per_mol": 70, "log10_of_the_prefactor_of_exp(−ΔH/RT)_per_s": 2.3}}}, "species": [{"species": "BMe3", "name": "trimethylborane", "formula": "C3H9B", "spin": "singlet", "starts_relaxed": {"by the learned potential": 16, "by DFT, until clearly higher": 1}, "in_PBE0-D3(BJ)": {"bonds_to_the_centre": [{"ligand": "Me", "count": 3, "distances_Å": {"B–C": 1.568}, "bond_order": 1.03, "relaxed_force_constant_N_per_m": 368, "ligand's_intrinsic_charge_e": -0.14}], "angles_degrees": {"C–B–C": [120]}, "centre's_charge_e": {"intrinsic": 0.41, "Bader": 2.01}, "dipole_moment_D": 0.0, "highest_filled_level_eV": -8.5, "orbital_gap_eV": 8.29, "zero_point_energy_kJ_per_mol": 295.4, "entropy_at_298_K_J_per_mol_K": 322, "strongest_harmonic_infrared_bands_[cm⁻¹,km/mol]": [[985, 27], [1180, 108], [1324, 262], [3081, 29], [3124, 89]], "atoms_Å": "B 0.000 0.000 0.000; C 1.081 -0.205 -1.118; H 1.787 0.635 -1.079; H 0.628 -0.141 -2.113; H 1.655 -1.131 -1.052; C -0.105 -1.022 1.185; H 0.853 -1.059 1.718; H -0.892 -0.817 1.913; H -0.245 -2.036 0.796; C -0.974 1.227 -0.068; H -1.012 1.754 0.891; H -1.993 0.848 -0.220; H -0.764 1.949 -0.860"}}, {"species": "HF", "name": "hydrogen fluoride", "formula": "HF", "smiles": "F", "spin": "singlet"}, {"species": "BMe2F", "name": "fluorodimethylborane", "formula": "C2H6BF", "spin": "singlet", "starts_relaxed": {"by the learned potential": 16, "by DFT, until clearly higher": 1}, "in_PBE0-D3(BJ)": {"bonds_to_the_centre": [{"ligand": "Me", "count": 2, "distances_Å": {"B–C": 1.562}, "bond_order": 1.01, "relaxed_force_constant_N_per_m": 379, "ligand's_intrinsic_charge_e": -0.15}, {"ligand": "F", "count": 1, "distances_Å": {"B–F": 1.338}, "bond_order": 1.0, "relaxed_force_constant_N_per_m": 609, "ligand's_intrinsic_charge_e": -0.35}], "angles_degrees": {"C–B–C": [125], "C–B–F": [117, 118]}, "centre's_charge_e": {"intrinsic": 0.64, "Bader": 2.16}, "dipole_moment_D": 1.4, "highest_filled_level_eV": -8.7, "orbital_gap_eV": 8.48, "zero_point_energy_kJ_per_mol": 208.5, "entropy_at_298_K_J_per_mol_K": 305, "strongest_harmonic_infrared_bands_[cm⁻¹,km/mol]": [[956, 42], [1177, 78], [1286, 64], [1349, 412], [3145, 26]], "atoms_Å": "B 0.000 0.000 0.000; C 1.130 -0.659 -0.853; H 1.993 -0.005 -0.988; H 0.724 -0.857 -1.853; H 1.457 -1.623 -0.459; C -1.028 -0.779 0.881; H -0.557 -0.980 1.852; H -1.940 -0.213 1.077; H -1.283 -1.755 0.463; F -0.095 1.334 -0.031"}}, {"species": "CH4", "name": "methane", "formula": "CH4", "smiles": "C", "spin": "singlet"}], "run_times": ["search over shapes, conformers and spins, with the learned potential OrbMol-v2, 4 runs (2 to 13 atoms): 10 to 29 s each on 4 vCPUs (AMD EPYC).", "PBE0-D3(BJ) relaxations and vibrations, in the DFT code, 4 runs (2 to 13 atoms): 4 to 60 s each on 4 vCPUs (AMD EPYC).", "single points in four functionals, with PBE0's charges and bond orders, in the DFT code, 5 runs (2 to 15 atoms): 9 to 86 s each on 4 vCPUs (AMD EPYC).", "CCSD(T) in a triple-zeta basis, and MP2 in a quadruple-zeta one, in the DFT code, 2 runs (10 to 13 atoms): 21 to 22 s each on 8 vCPUs (AMD EPYC).", "CCSD(T) in a triple-zeta basis, and MP2 in a quadruple-zeta one, in the DFT code, 2 runs (2 to 5 atoms): 3 to 5 s each on 4 vCPUs (AMD EPYC).", "search for the saddle point, with the learned potential OrbMol-v2 (15 atoms): 139 s on 4 vCPUs (AMD EPYC).", "PBE0-D3(BJ) saddle search and vibrations, in the DFT code (15 atoms): 72 s on 4 vCPUs (AMD EPYC).", "CCSD(T) in a triple-zeta basis, and MP2 in a quadruple-zeta one, in the DFT code (15 atoms): 48 s on 16 vCPUs (AMD EPYC)."]}